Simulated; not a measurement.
{"formula": "Sc2TiNi3", "space_group": "Immm", "property": "orbital make-up of the electronic states", "method": {"name": "r²SCAN, with Löwdin's projections of the states", "program": "our DFT code", "known_error": "In our tests on 61 crystals, our DFT code and VASP agreed within 0.05 eV on a centre and 1 point on a share nine times in ten, but another choice of orbitals often changes a share by 10 to 60% of itself, and typically moves a centre by 0.1 eV, or by 0.3 for an early metal's d and 0.7 for a metal's p."}, "notes": ["Our DFT code projects the states on free atoms' orbitals, made orthogonal by Löwdin's method, and our own script averages over energy, so counts and shares are approximate.", "A shell's centre is the mean energy of the middle 80% of its filled states, over all its element's atoms, and its marks are the means around their 10% and 90% points. Its count includes its share of the bonds, so a formally empty shell has one too.", "Energies are from the Fermi level, and states are counted down to −12 eV, or −17 for Sc 3d and Ti 3d. A shell may have gaps between its marks, so its centre is a mean and needn't be a level. Weight in a distant band can pull a mark far out, and the centre too.", "Densities of states are of both spins, and are converged to about 5%, except beside narrow peaks and in dips. Those at the Fermi level are averaged over about 0.1 eV, so beside a steep edge they take in its tail.", "The rest of the states lies in shells that aren't named, such as most elements' outer s, or in no orbital, as between the atoms. Most metals' empty p shells aren't projected on, so their neighbours' counts and shares take in part of that weight.", "The d shell of Sc is wide enough to take in part of the neighbours' states, so its weight in the filled states and at the Fermi level can be too high."], "caution": "The crystal's structure or ground state is in some doubt; see the notes after the results.", "structure": {"cell": {"a": 3.17, "b": 4.109, "c": 14.016}, "sites": [["Sc", "4i", 0, 0, 0.3277], ["Ti", "2b", 0, 0.5, 0.5], ["Ni", "2d", 0.5, 0, 0.5], ["Ni", "4i", 0, 0, 0.1302]], "relaxed_in": "r²SCAN", "starting_structure": "a calculated one from the Alexandria database"}, "values": {"filled_shells": {"Sc 3d": {"electrons_per_atom": 1.9, "centre_eV": -1.9, "lower_mark_eV": -3.7, "upper_mark_eV": -0.3}, "Ti 3d": {"electrons_per_atom": 3.0, "centre_eV": -2.36, "lower_mark_eV": -3.9, "upper_mark_eV": -0.4}, "Ni 3d": {"electrons_per_atom": 8.8, "centre_eV": -2.26, "lower_mark_eV": -3.2, "upper_mark_eV": -1.3}}, "states_at_the_fermi_level_per_eV_per_atom": 0.54, "mean_states_per_eV_per_atom_in_ranges_from_the_fermi_level": {"−1.5 to 0 eV": 0.81, "−0.3 to 0 eV": 0.62, "0 to 0.3 eV": 0.51, "0 to 1.5 eV": 0.98}, "shares_at_the_fermi_level_percent": {"Sc 3d": 34, "Ni 3d": 19, "Ti 3d": 18, "the rest": 29}, "states_at_the_fermi_level_per_eV_per_atom_of_its_element": {"Sc 3d": 0.55, "Ti 3d": 0.59, "Ni 3d": 0.21}}, "ground_state": {"method": "r²SCAN", "program": "our DFT code", "energy_above_hull_meV_per_atom": 0, "magnetic_order": "none"}, "notes_on_the_results": {"notes": ["Within 1.5 eV of the Fermi level the density of states, per eV and atom and averaged over about 0.1 eV, is highest (2.32) at the lower end of that range. Within 1.5 eV of the Fermi level it is lowest (0.50) at +0.25 eV.", "The remaining notes are on the crystal's structure and ground state.", "The crystal's relaxation moved far from the starting structure.", "The crystal's relaxation began in space group Pmmn with 12 atoms in the primitive cell, and ended within 0.03 Å of the higher symmetry of space group Immm.", "Learned potentials relaxed some other structures of this formula and put them higher, and DFT didn't calculate them, so one may still be lower."]}, "run_times": {"this_property": ["Our DFT code, r²SCAN single point with density of states (6 atoms, 11×11×11 k-mesh, 21×21×21 k-mesh for the density of states): 42 s on 16 vCPUs (Intel Xeon)."]}}